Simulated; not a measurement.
{"formula": "Ca(NH3)2Br2", "space_group": "C2/m", "property": "band gap", "method": {"name": "HSE06, without phonons or spin–orbit coupling, but for the values that name the coupling", "program": "dft"}, "structure": {"cell": {"a": 13.221, "b": 4.265, "c": 6.014, "beta": 96.8}, "sites": [["Ca", "2a", 0, 0, 0], ["N", "4i", 0.1306, 0, 0.327], ["H", "4i", 0.2013, 0, 0.2751], ["H", "8j", 0.1276, 0.1888, 0.4298], ["Br", "4i", 0.3891, 0, 0.19]], "relaxed_in": "r²SCAN+rVV10", "starting_structure": "a guess, made by putting other elements into another crystal's structure, and relaxing or resizing it with learned potentials"}, "values": {"band_gap_eV": 5.73, "gap_type": "direct", "valence_top_at": "Γ", "conduction_bottom_at": "Γ", "least_direct_gap_eV": 5.73, "band_gap_with_spin_orbit_eV": 5.67}, "ground_state": {"method": "r²SCAN+rVV10", "program": "dft", "energy_above_hull_meV_per_atom": 0, "band_gap_eV": 4.93, "magnetic_order": "none"}, "notes_on_the_results": {"notes": ["The gap with spin–orbit coupling is HSE06's, less the 0.06 eV that the coupling takes from the gap in r²SCAN on this structure."], "on_the_method": {"known_error": "In our tests on ten ionic halides to which it gave 4 to 6 eV, HSE06 was 1.1 to 2.6 eV narrower than the measured band gap."}}, "run_times": {"this_property": ["HSE06 single point with band energies (11 atoms, 36 k-points, bands at 4 k-points): 9 s on 16 vCPUs (AMD EPYC).", "r²SCAN single point, 2 runs (11 atoms): 5 s (72 k-points) and 6 s (240 k-points) on 4 vCPUs (AMD EPYC).", "r²SCAN single point with band energies (11 atoms, 72 k-points, bands at 130 k-points): 4 s on 16 vCPUs (AMD EPYC).", "r²SCAN single point with band energies (11 atoms, 72 k-points, bands at 5 k-points): 6 s on 4 vCPUs (AMD EPYC).", "r²SCAN+SOC single point with band energies (11 atoms, 72 k-points, with a search for the band edges over many further k-points): 6 s on 16 vCPUs (AMD EPYC).", "Together these used 6.2 vCPU-minutes.", "Of these, the runs added for a study of the band edges with spin–orbit coupling (methods run: r²SCAN, r²SCAN+SOC) used 3.8 vCPU-minutes.", "A calculation may also rest on runs that weren't added for it."]}}